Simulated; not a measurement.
{"material": "amorphous Ta₂O₅ on 4H-SiC", "family": "amorphous insulators on GaN and silicon carbide", "design": {"channel": "4H-SiC", "host": "Ta", "guest": "Ta", "share": 0.1, "nitrogen": 0}, "what": "one periodic stack of amorphous Ta₂O₅ and 4H-SiC(0001), with two interfaces", "formula": "Ta26C120H24O77Si120", "method": "Quenched from the melt with the learned potential PET-MAD, and partly relaxed in r²SCAN with the channel's inner planes held. The barriers use this stack's line-up, HSE06 edges for the channel, and dielectric-dependent PBE0 edges for the vibrating glass. The channel is two mirrored halves, whose backs are capped with hydrogen and face each other across a gap.", "check_against_measurements": {"summary": "Barriers for holes were compared with 18 photoemission values from three groups, mostly of simple oxides on GaN. A change of insulator within one group's values was 0.63 eV off, against 1.03 eV for predicting no change, but among the metal oxides alone it was hardly better than predicting no change. Barriers for electrons failed the same check (1.6 eV off, no better than no change), and oxynitrides, the interface's own dipole and the other properties are unchecked.", "properties": {"barrier for holes": {"bar": "missed, with an error in a change of 0.63 eV, where 0.5 was allowed and predicting no change gives 1.03", "least_change_taken_as_resolved": "0.65 eV"}}, "failed": {"barrier for electrons": "an error in a change of 1.63 eV, against a bar of 0.50 and 1.60 for predicting no change"}}, "caveats": ["The hybrid's gaps of these glasses can miss those of real films by about 2 eV either way. Silica's is 9.9 eV against a measured 8.9 (Afanas'ev and Stesmans, 2000), and MgO's barriers on GaN are 2.3 eV for holes and 0.1 for electrons, against a measured 1.2 and 2.8 (Supardan and colleagues, 2019)."], "caution": "Some of these results are doubtful; see the notes after them.", "quench_ps": 13.8, "barriers_ev": {"electrons": 0.565, "holes": 1.977}, "r2scan_gap_at_one_k_point_ev": 2.578, "largest_force_left_ev_angstrom": 0.444, "structure_from_learned_potential": {"lattice_angstrom": [[9.228, 5.328, 0.0], [-9.228, 5.328, 0.0], [0.0, 0.0, 44.546]], "sites_fractional": [["Si", 0.9938, 0.4942, 0.6153], ["Si", 0.1692, 0.8307, 0.6149], ["Si", 0.0113, 0.0043, 0.6187], ["Si", 0.1657, 0.3332, 0.6154], ["Si", 0.3272, 0.6618, 0.6163], ["Si", 0.3359, 0.1701, 0.6138], ["Si", 0.5005, 0.5036, 0.615], ["Si", 0.6604, 0.8309, 0.613], ["Si", 0.4948, 0.9947, 0.6165], ["Si", 0.6658, 0.3344, 0.6145], ["Si", 0.8331, 0.6679, 0.6149], ["Si", 0.8273, 0.1603, 0.6166], ["C", 0.1623, 0.6611, 0.601], ["C", 0.3335, 0.0003, 0.601], ["C", 0.1675, 0.1684, 0.6011], ["C", 0.3319, 0.4994, 0.6014], ["C", 0.4933, 0.8299, 0.6005], ["C", 0.5016, 0.3371, 0.6008], ["C", 0.6672, 0.6676, 0.6002], ["C", 0.8363, 0.9981, 0.6031], ["C", 0.6628, 0.1635, 0.6019], ["C", 0.8325, 0.5012, 0.6009], ["C", 0.0021, 0.8347, 0.6027], ["C", 0.9954, 0.328, 0.6017], ["Si", 0.1659, 0.6654, 0.5588], ["Si", 0.3337, 0.9999, 0.5588], ["Si", 0.1661, 0.1667, 0.5589], ["Si", 0.333, 0.5001, 0.5589], ["Si", 0.498, 0.8325, 0.5586], ["Si", 0.5004, 0.3342, 0.5585], ["Si", 0.6668, 0.6667, 0.5583], ["Si", 0.8349, 0.0003, 0.5596], ["Si", 0.6657, 0.1657, 0.5592], ["Si", 0.8335, 0.5005, 0.5586], ["Si", 0.0003, 0.8341, 0.5594], ["Si", 0.9989, 0.3321, 0.5591], ["C", 0.1667, 0.5, 0.5447], ["C", 0.3333, 0.8333, 0.5447], ["C", 0.1667, 1.0, 0.5447], ["C", 0.3333, 0.3333, 0.5447], ["C", 0.5, 0.6667, 0.5447], ["C", 0.5, 0.1667, 0.5447], ["C", 0.6667, 0.5, 0.5447], ["C", 0.8333, 0.8333, 0.5447], ["C", 0.6667, 1.0, 0.5447], ["C", 0.8333, 0.3333, 0.5447], ["C", 0.0, 0.6667, 0.5447], ["C", 0.0, 0.1667, 0.5447], ["Si", 0.1667, 0.5, 0.5021], ["Si", 0.3333, 0.8333, 0.5021], ["Si", 0.1667, 1.0, 0.5021], ["Si", 0.3333, 0.3333, 0.5021], ["Si", 0.5, 0.6667, 0.5021], ["Si", 0.5, 0.1667, 0.5021], ["Si", 0.6667, 0.5, 0.5021], ["Si", 0.8333, 0.8333, 0.5021], ["Si", 0.6667, 1.0, 0.5021], ["Si", 0.8333, 0.3333, 0.5021], ["Si", 0.0, 0.6667, 0.5021], ["Si", 0.0, 0.1667, 0.5021], ["C", 0.1667, 0.6667, 0.488], ["C", 0.3333, 0.0, 0.488], ["C", 0.1667, 0.1667, 0.488], ["C", 0.3333, 0.5, 0.488], ["C", 0.5, 0.8333, 0.488], ["C", 0.5, 0.3333, 0.488], ["C", 0.6667, 0.6667, 0.488], ["C", 0.8333, 0.0, 0.488], ["C", 0.6667, 0.1667, 0.488], ["C", 0.8333, 0.5, 0.488], ["C", 0.0, 0.8333, 0.488], ["C", 0.0, 0.3333, 0.488], ["Si", 0.1667, 0.6667, 0.4456], ["Si", 0.3333, 0.0, 0.4456], ["Si", 0.1667, 0.1667, 0.4456], ["Si", 0.3333, 0.5, 0.4456], ["Si", 0.5, 0.8333, 0.4456], ["Si", 0.5, 0.3333, 0.4456], ["Si", 0.6667, 0.6667, 0.4456], ["Si", 0.8333, 0.0, 0.4456], ["Si", 0.6667, 0.1667, 0.4456], ["Si", 0.8333, 0.5, 0.4456], ["Si", 0.0, 0.8333, 0.4456], ["Si", 0.0, 0.3333, 0.4456], ["C", 1.0, 0.5, 0.4316], ["C", 0.1667, 0.8333, 0.4316], ["C", 0.0, 0.0, 0.4316], ["C", 0.1667, 0.3333, 0.4316], ["C", 0.3333, 0.6667, 0.4316], ["C", 0.3333, 0.1667, 0.4316], ["C", 0.5, 0.5, 0.4316], ["C", 0.6667, 0.8333, 0.4316], ["C", 0.5, 1.0, 0.4316], ["C", 0.6667, 0.3333, 0.4316], ["C", 0.8333, 0.6667, 0.4316], ["C", 0.8333, 0.1667, 0.4316], ["Si", 1.0, 0.5, 0.3891], ["Si", 0.1667, 0.8333, 0.3891], ["Si", 0.0, 0.0, 0.3891], ["Si", 0.1667, 0.3333, 0.3891], ["Si", 0.3333, 0.6667, 0.3891], ["Si", 0.3333, 0.1667, 0.3891], ["Si", 0.5, 0.5, 0.3891], ["Si", 0.6667, 0.8333, 0.3891], ["Si", 0.5, 1.0, 0.3891], ["Si", 0.6667, 0.3333, 0.3891], ["Si", 0.8333, 0.6667, 0.3891], ["Si", 0.8333, 0.1667, 0.3891], ["C", 0.1667, 0.6667, 0.3749], ["C", 0.3333, 0.0, 0.3749], ["C", 0.1667, 0.1667, 0.3749], ["C", 0.3333, 0.5, 0.3749], ["C", 0.5, 0.8333, 0.3749], ["C", 0.5, 0.3333, 0.3749], ["C", 0.6667, 0.6667, 0.3749], ["C", 0.8333, 0.0, 0.3749], ["C", 0.6667, 0.1667, 0.3749], ["C", 0.8333, 0.5, 0.3749], ["C", 0.0, 0.8333, 0.3749], ["C", 0.0, 0.3333, 0.3749], ["H", 0.1667, 0.6667, 0.3509], ["H", 0.3333, 0.0, 0.3509], ["H", 0.1667, 0.1667, 0.3509], ["H", 0.3333, 0.5, 0.3509], ["H", 0.5, 0.8333, 0.3509], ["H", 0.5, 0.3333, 0.3509], ["H", 0.6667, 0.6667, 0.3509], ["H", 0.8333, 0.0, 0.3509], ["H", 0.6667, 0.1667, 0.3509], ["H", 0.8333, 0.5, 0.3509], ["H", 0.0, 0.8333, 0.3509], ["H", 0.0, 0.3333, 0.3509], ["Si", 0.0013, 0.5069, 0.9989], ["Si", 0.1646, 0.8344, 0.0004], ["Si", 0.9957, 0.0039, 0.0037], ["Si", 0.173, 0.3438, 0.9991], ["Si", 0.3321, 0.6718, 0.0], ["Si", 0.3195, 0.1646, 0.9965], ["Si", 0.4999, 0.5081, 0.9992], ["Si", 0.6665, 0.8394, 0.0019], ["Si", 0.5017, 0.0083, 0.9999], ["Si", 0.665, 0.3367, 0.9994], ["Si", 0.8306, 0.6715, 0.9999], ["Si", 0.8312, 0.1722, 0.9999], ["C", 0.1669, 0.6701, 0.0147], ["C", 0.3312, 0.0048, 0.0126], ["C", 0.1648, 0.1732, 0.0143], ["C", 0.3355, 0.5077, 0.0144], ["C", 0.4981, 0.8384, 0.0136], ["C", 0.4935, 0.3344, 0.0111], ["C", 0.6655, 0.6705, 0.0147], ["C", 0.8301, 0.0059, 0.0155], ["C", 0.6664, 0.1723, 0.015], ["C", 0.8324, 0.5045, 0.0131], ["C", 0.9985, 0.8355, 0.0146], ["C", 0.0019, 0.3386, 0.0124], ["Si", 0.1668, 0.667, 0.0566], ["Si", 0.3332, 0.0015, 0.0558], ["Si", 0.1673, 0.1686, 0.0565], ["Si", 0.3337, 0.5014, 0.0565], ["Si", 0.4993, 0.8341, 0.0564], ["Si", 0.4981, 0.3328, 0.0552], ["Si", 0.6663, 0.6668, 0.0567], ["Si", 0.8325, 0.0013, 0.0573], ["Si", 0.6667, 0.1677, 0.0567], ["Si", 0.8333, 0.5007, 0.056], ["Si", 0.9997, 0.8329, 0.0568], ["Si", 0.0005, 0.3343, 0.0558], ["C", 0.1667, 0.5, 0.0705], ["C", 0.3333, 0.8333, 0.0705], ["C", 0.1667, 1.0, 0.0705], ["C", 0.3333, 0.3333, 0.0705], ["C", 0.5, 0.6667, 0.0705], ["C", 0.5, 0.1667, 0.0705], ["C", 0.6667, 0.5, 0.0705], ["C", 0.8333, 0.8333, 0.0705], ["C", 0.6667, 1.0, 0.0705], ["C", 0.8333, 0.3333, 0.0705], ["C", 0.0, 0.6667, 0.0705], ["C", 0.0, 0.1667, 0.0705], ["Si", 0.1667, 0.5, 0.113], ["Si", 0.3333, 0.8333, 0.113], ["Si", 0.1667, 1.0, 0.113], ["Si", 0.3333, 0.3333, 0.113], ["Si", 0.5, 0.6667, 0.113], ["Si", 0.5, 0.1667, 0.113], ["Si", 0.6667, 0.5, 0.113], ["Si", 0.8333, 0.8333, 0.113], ["Si", 0.6667, 1.0, 0.113], ["Si", 0.8333, 0.3333, 0.113], ["Si", 0.0, 0.6667, 0.113], ["Si", 0.0, 0.1667, 0.113], ["C", 0.1667, 0.6667, 0.1272], ["C", 0.3333, 0.0, 0.1272], ["C", 0.1667, 0.1667, 0.1272], ["C", 0.3333, 0.5, 0.1272], ["C", 0.5, 0.8333, 0.1272], ["C", 0.5, 0.3333, 0.1272], ["C", 0.6667, 0.6667, 0.1272], ["C", 0.8333, 0.0, 0.1272], ["C", 0.6667, 0.1667, 0.1272], ["C", 0.8333, 0.5, 0.1272], ["C", 0.0, 0.8333, 0.1272], ["C", 0.0, 0.3333, 0.1272], ["Si", 0.1667, 0.6667, 0.1696], ["Si", 0.3333, 0.0, 0.1696], ["Si", 0.1667, 0.1667, 0.1696], ["Si", 0.3333, 0.5, 0.1696], ["Si", 0.5, 0.8333, 0.1696], ["Si", 0.5, 0.3333, 0.1696], ["Si", 0.6667, 0.6667, 0.1696], ["Si", 0.8333, 0.0, 0.1696], ["Si", 0.6667, 0.1667, 0.1696], ["Si", 0.8333, 0.5, 0.1696], ["Si", 0.0, 0.8333, 0.1696], ["Si", 0.0, 0.3333, 0.1696], ["C", 1.0, 0.5, 0.1836], ["C", 0.1667, 0.8333, 0.1836], ["C", 0.0, 0.0, 0.1836], ["C", 0.1667, 0.3333, 0.1836], ["C", 0.3333, 0.6667, 0.1836], ["C", 0.3333, 0.1667, 0.1836], ["C", 0.5, 0.5, 0.1836], ["C", 0.6667, 0.8333, 0.1836], ["C", 0.5, 1.0, 0.1836], ["C", 0.6667, 0.3333, 0.1836], ["C", 0.8333, 0.6667, 0.1836], ["C", 0.8333, 0.1667, 0.1836], ["Si", 1.0, 0.5, 0.2261], ["Si", 0.1667, 0.8333, 0.2261], ["Si", 0.0, 0.0, 0.2261], ["Si", 0.1667, 0.3333, 0.2261], ["Si", 0.3333, 0.6667, 0.2261], ["Si", 0.3333, 0.1667, 0.2261], ["Si", 0.5, 0.5, 0.2261], ["Si", 0.6667, 0.8333, 0.2261], ["Si", 0.5, 1.0, 0.2261], ["Si", 0.6667, 0.3333, 0.2261], ["Si", 0.8333, 0.6667, 0.2261], ["Si", 0.8333, 0.1667, 0.2261], ["C", 0.1667, 0.6667, 0.2402], ["C", 0.3333, 0.0, 0.2402], ["C", 0.1667, 0.1667, 0.2402], ["C", 0.3333, 0.5, 0.2402], ["C", 0.5, 0.8333, 0.2402], ["C", 0.5, 0.3333, 0.2402], ["C", 0.6667, 0.6667, 0.2402], ["C", 0.8333, 0.0, 0.2402], ["C", 0.6667, 0.1667, 0.2402], ["C", 0.8333, 0.5, 0.2402], ["C", 0.0, 0.8333, 0.2402], ["C", 0.0, 0.3333, 0.2402], ["H", 0.1667, 0.6667, 0.2643], ["H", 0.3333, 0.0, 0.2643], ["H", 0.1667, 0.1667, 0.2643], ["H", 0.3333, 0.5, 0.2643], ["H", 0.5, 0.8333, 0.2643], ["H", 0.5, 0.3333, 0.2643], ["H", 0.6667, 0.6667, 0.2643], ["H", 0.8333, 0.0, 0.2643], ["H", 0.6667, 0.1667, 0.2643], ["H", 0.8333, 0.5, 0.2643], ["H", 0.0, 0.8333, 0.2643], ["H", 0.0, 0.3333, 0.2643], ["O", 0.3298, 0.3892, 0.8209], ["O", 0.1712, 0.9994, 0.9036], ["Ta", 0.9971, 0.9397, 0.7947], ["Ta", 0.7899, 0.3273, 0.6827], ["O", 0.1527, 0.6434, 0.6953], ["Ta", 0.3581, 0.028, 0.8904], ["O", 0.2117, 0.3721, 0.9626], ["O", 0.1002, 0.9885, 0.8299], ["O", 0.7126, 0.5401, 0.7689], ["O", 0.6725, 0.0504, 0.9078], ["O", 0.2848, 0.8105, 0.7381], ["O", 0.4144, 0.2655, 0.7033], ["O", 0.7994, 0.2743, 0.7795], ["O", 0.8014, 0.1409, 0.6535], ["Ta", 0.7812, 0.0885, 0.7627], ["O", 0.0194, 0.5287, 0.9629], ["O", 0.6357, 0.8187, 0.6494], ["O", 0.304, 0.6474, 0.6532], ["O", 0.1402, 0.1556, 0.7176], ["O", 0.1046, 0.4478, 0.8472], ["O", 0.739, 0.0167, 0.725], ["Ta", 0.6673, 0.1761, 0.9382], ["O", 0.1613, 0.8206, 0.9639], ["Ta", 0.1539, 0.7228, 0.7666], ["Ta", 0.7316, 0.7561, 0.9354], ["O", 0.3777, 0.1168, 0.8018], ["O", 0.6974, 0.5983, 0.9041], ["O", 0.9244, 0.5605, 0.7968], ["Ta", 0.2494, 0.5242, 0.8181], ["O", 0.0771, 0.8515, 0.7706], ["Ta", 0.3467, 0.5184, 0.9341], ["O", 0.268, 0.1426, 0.9602], ["O", 0.6517, 0.1489, 0.696], ["O", 0.5366, 0.7023, 0.9163], ["O", 0.8219, 0.6705, 0.6525], ["Ta", 0.145, 0.4694, 0.6815], ["Ta", 0.5722, 0.168, 0.7967], ["O", 0.4801, 0.8348, 0.6985], ["O", 0.6776, 0.8443, 0.9653], ["O", 0.1447, 0.1516, 0.7849], ["O", 0.5824, 0.0193, 0.7742], ["O", 0.0024, 0.6568, 0.91], ["Ta", 0.0975, 0.0673, 0.9329], ["Ta", 0.7608, 0.5615, 0.8165], ["O", 0.7662, 0.4307, 0.7153], ["O", 0.2461, 0.6906, 0.8006], ["Ta", 0.6622, 0.9721, 0.6841], ["O", 0.6596, 0.8426, 0.864], ["Ta", 0.3013, 0.8249, 0.685], ["O", 0.1889, 0.8288, 0.6507], ["O", 0.2533, 0.9687, 0.699], ["O", 0.8508, 0.543, 0.8543], ["Ta", 0.8241, 0.5265, 0.895], ["Ta", 0.27, 0.1891, 0.8253], ["Ta", 0.8223, 0.4465, 0.7604], ["O", 0.5903, 0.2725, 0.7561], ["O", 0.3592, 0.1581, 0.8594], ["O", 0.8459, 0.9853, 0.7855], ["Ta", 0.6763, 0.6776, 0.6755], ["O", 0.016, 0.5578, 0.7454], ["O", 0.8157, 0.6807, 0.963], ["O", 0.6374, 0.357, 0.8143], ["O", 0.3861, 0.3757, 0.7565], ["O", 0.4002, 0.6406, 0.8469], ["O", 0.614, 0.5695, 0.7106], ["O", 0.8444, 0.7662, 0.8113], ["O", 0.494, 0.1599, 0.9151], ["O", 0.9621, 0.3376, 0.6979], ["Ta", 0.0609, 0.2966, 0.8775], ["O", 0.669, 0.3293, 0.963], ["O", 0.8919, 0.9049, 0.9177], ["O", 0.5209, 0.0269, 0.9635], ["O", 0.4611, 0.9593, 0.8668], ["O", 0.9771, 0.4692, 0.6519], ["O", 0.3242, 0.6679, 0.9619], ["O", 0.3794, 0.4572, 0.8959], ["O", 0.8158, 0.1749, 0.9632], ["O", 0.2317, 0.4395, 0.7153], ["O", 0.187, 0.5272, 0.914], ["O", 0.4859, 0.9694, 0.6533], ["Ta", 0.6614, 0.0184, 0.8658], ["Ta", 0.2209, 0.1114, 0.6846], ["O", 0.9752, 0.2303, 0.7506], ["O", 0.5171, 0.5305, 0.6513], ["O", 0.6541, 0.1146, 0.8297], ["Ta", 0.5322, 0.631, 0.8725], ["Ta", 0.173, 0.3016, 0.7493], ["Ta", 0.1626, 0.683, 0.9351], ["O", 0.1882, 0.4402, 0.7799], ["O", 0.0553, 0.0248, 0.6551], ["O", 0.0813, 0.2171, 0.9154], ["O", 0.6181, 0.5673, 0.8453], ["Ta", 0.5305, 0.3866, 0.7326], ["O", 0.7837, 0.3464, 0.9082], ["O", 0.8718, 0.1776, 0.8684], ["O", 0.9826, 0.9996, 0.9678], ["O", 0.6785, 0.3454, 0.6509], ["O", 0.1672, 0.3442, 0.6524], ["O", 0.5, 0.5311, 0.9623], ["O", 0.3425, 0.1824, 0.6498], ["O", 0.7666, 0.8614, 0.6928], ["O", 0.1364, 0.2118, 0.856], ["O", 0.2911, 0.8402, 0.9116]]}, "structure_after_r2scan": {"lattice_angstrom": [[9.228, 5.328, 0.0], [-9.228, 5.328, 0.0], [0.0, 0.0, 44.546]], "sites_fractional": [["Si", 0.9961, 0.4952, 0.6151], ["Si", 0.1684, 0.8322, 0.6135], ["Si", 0.0108, 0.0026, 0.618], ["Si", 0.1667, 0.3338, 0.6144], ["Si", 0.3292, 0.6633, 0.6149], ["Si", 0.3364, 0.169, 0.6136], ["Si", 0.4988, 0.5023, 0.6143], ["Si", 0.6666, 0.8332, 0.6134], ["Si", 0.4964, 0.9941, 0.6156], ["Si", 0.668, 0.3333, 0.6154], ["Si", 0.8328, 0.6676, 0.6156], ["Si", 0.8291, 0.1608, 0.6162], ["C", 0.1635, 0.6627, 0.6006], ["C", 0.3347, 0.0006, 0.6004], ["C", 0.1685, 0.1681, 0.6011], ["C", 0.3325, 0.4999, 0.6005], ["C", 0.4979, 0.83, 0.6007], ["C", 0.5031, 0.3365, 0.6014], ["C", 0.6672, 0.667, 0.6005], ["C", 0.8386, 0.9995, 0.6026], ["C", 0.664, 0.1636, 0.6018], ["C", 0.833, 0.501, 0.6015], ["C", 0.0004, 0.8332, 0.6021], ["C", 0.9964, 0.3288, 0.6013], ["Si", 0.1658, 0.6655, 0.5585], ["Si", 0.3341, 0.0002, 0.5584], ["Si", 0.1662, 0.1664, 0.5588], ["Si", 0.3332, 0.5002, 0.5584], ["Si", 0.4991, 0.8324, 0.5585], ["Si", 0.5009, 0.3341, 0.5587], ["Si", 0.6669, 0.6666, 0.5584], ["Si", 0.8353, 0.0004, 0.5593], ["Si", 0.6659, 0.1659, 0.5591], ["Si", 0.8335, 0.5005, 0.5589], ["Si", 0.9996, 0.8334, 0.5591], ["Si", 0.9988, 0.332, 0.5589], ["C", 0.1667, 0.5, 0.5447], ["C", 0.3333, 0.8333, 0.5447], ["C", 0.1667, 1.0, 0.5447], ["C", 0.3333, 0.3333, 0.5447], ["C", 0.5, 0.6667, 0.5447], ["C", 0.5, 0.1667, 0.5447], ["C", 0.6667, 0.5, 0.5447], ["C", 0.8333, 0.8333, 0.5447], ["C", 0.6667, 1.0, 0.5447], ["C", 0.8333, 0.3333, 0.5447], ["C", 0.0, 0.6667, 0.5447], ["C", 0.0, 0.1667, 0.5447], ["Si", 0.1667, 0.5, 0.5021], ["Si", 0.3333, 0.8333, 0.5021], ["Si", 0.1667, 1.0, 0.5021], ["Si", 0.3333, 0.3333, 0.5021], ["Si", 0.5, 0.6667, 0.5021], ["Si", 0.5, 0.1667, 0.5021], ["Si", 0.6667, 0.5, 0.5021], ["Si", 0.8333, 0.8333, 0.5021], ["Si", 0.6667, 1.0, 0.5021], ["Si", 0.8333, 0.3333, 0.5021], ["Si", 0.0, 0.6667, 0.5021], ["Si", 0.0, 0.1667, 0.5021], ["C", 0.1667, 0.6667, 0.488], ["C", 0.3333, 0.0, 0.488], ["C", 0.1667, 0.1667, 0.488], ["C", 0.3333, 0.5, 0.488], ["C", 0.5, 0.8333, 0.488], ["C", 0.5, 0.3333, 0.488], ["C", 0.6667, 0.6667, 0.488], ["C", 0.8333, 0.0, 0.488], ["C", 0.6667, 0.1667, 0.488], ["C", 0.8333, 0.5, 0.488], ["C", 0.0, 0.8333, 0.488], ["C", 0.0, 0.3333, 0.488], ["Si", 0.1667, 0.6667, 0.4456], ["Si", 0.3333, 0.0, 0.4456], ["Si", 0.1667, 0.1667, 0.4456], ["Si", 0.3333, 0.5, 0.4456], ["Si", 0.5, 0.8333, 0.4456], ["Si", 0.5, 0.3333, 0.4456], ["Si", 0.6667, 0.6667, 0.4456], ["Si", 0.8333, 0.0, 0.4456], ["Si", 0.6667, 0.1667, 0.4456], ["Si", 0.8333, 0.5, 0.4456], ["Si", 0.0, 0.8333, 0.4456], ["Si", 0.0, 0.3333, 0.4456], ["C", 1.0, 0.5, 0.4316], ["C", 0.1667, 0.8333, 0.4316], ["C", 0.0, 0.0, 0.4316], ["C", 0.1667, 0.3333, 0.4316], ["C", 0.3333, 0.6667, 0.4316], ["C", 0.3333, 0.1667, 0.4316], ["C", 0.5, 0.5, 0.4316], ["C", 0.6667, 0.8333, 0.4316], ["C", 0.5, 1.0, 0.4316], ["C", 0.6667, 0.3333, 0.4316], ["C", 0.8333, 0.6667, 0.4316], ["C", 0.8333, 0.1667, 0.4316], ["Si", 1.0, 0.5, 0.3891], ["Si", 0.1667, 0.8333, 0.3891], ["Si", 0.0, 0.0, 0.3891], ["Si", 0.1667, 0.3333, 0.3891], ["Si", 0.3333, 0.6667, 0.3891], ["Si", 0.3333, 0.1667, 0.3891], ["Si", 0.5, 0.5, 0.3891], ["Si", 0.6667, 0.8333, 0.3891], ["Si", 0.5, 1.0, 0.3891], ["Si", 0.6667, 0.3333, 0.3891], ["Si", 0.8333, 0.6667, 0.3891], ["Si", 0.8333, 0.1667, 0.3891], ["C", 0.1667, 0.6667, 0.3749], ["C", 0.3333, 0.0, 0.3749], ["C", 0.1667, 0.1667, 0.3749], ["C", 0.3333, 0.5, 0.3749], ["C", 0.5, 0.8333, 0.3749], ["C", 0.5, 0.3333, 0.3749], ["C", 0.6667, 0.6667, 0.3749], ["C", 0.8333, 0.0, 0.3749], ["C", 0.6667, 0.1667, 0.3749], ["C", 0.8333, 0.5, 0.3749], ["C", 0.0, 0.8333, 0.3749], ["C", 0.0, 0.3333, 0.3749], ["H", 0.1667, 0.6667, 0.3509], ["H", 0.3333, 0.0, 0.3509], ["H", 0.1667, 0.1667, 0.3509], ["H", 0.3333, 0.5, 0.3509], ["H", 0.5, 0.8333, 0.3509], ["H", 0.5, 0.3333, 0.3509], ["H", 0.6667, 0.6667, 0.3509], ["H", 0.8333, 0.0, 0.3509], ["H", 0.6667, 0.1667, 0.3509], ["H", 0.8333, 0.5, 0.3509], ["H", 0.0, 0.8333, 0.3509], ["H", 0.0, 0.3333, 0.3509], ["Si", 0.0019, 0.5017, 0.9994], ["Si", 0.1643, 0.8299, 0.0004], ["Si", 0.9967, 0.9998, 0.0034], ["Si", 0.1726, 0.3373, 0.9995], ["Si", 0.3334, 0.6665, 0.0008], ["Si", 0.3224, 0.1599, 0.9974], ["Si", 0.5008, 0.5029, 0.0], ["Si", 0.6679, 0.8343, 0.0015], ["Si", 0.5024, 0.0025, 1.0], ["Si", 0.6656, 0.3303, 0.9989], ["Si", 0.831, 0.6658, 0.0006], ["Si", 0.8323, 0.1672, 0.0001], ["C", 0.1674, 0.6665, 0.0148], ["C", 0.3322, 0.9997, 0.0128], ["C", 0.1658, 0.1683, 0.0144], ["C", 0.3353, 0.502, 0.0148], ["C", 0.5, 0.8341, 0.0137], ["C", 0.4956, 0.3302, 0.0113], ["C", 0.6665, 0.6667, 0.015], ["C", 0.8311, 0.0015, 0.0153], ["C", 0.667, 0.1676, 0.015], ["C", 0.8323, 0.4989, 0.0131], ["C", 0.9989, 0.8318, 0.0146], ["C", 0.0022, 0.3339, 0.0127], ["Si", 0.1669, 0.6665, 0.0567], ["Si", 0.3333, 0.0004, 0.0559], ["Si", 0.1672, 0.1677, 0.0566], ["Si", 0.3335, 0.5003, 0.0567], ["Si", 0.4998, 0.8334, 0.0564], ["Si", 0.4986, 0.332, 0.0553], ["Si", 0.6665, 0.6664, 0.0568], ["Si", 0.8325, 0.0006, 0.0571], ["Si", 0.6668, 0.1669, 0.0566], ["Si", 0.8331, 0.4995, 0.056], ["Si", 0.9997, 0.8324, 0.0568], ["Si", 0.0005, 0.3333, 0.0559], ["C", 0.1667, 0.5, 0.0705], ["C", 0.3333, 0.8333, 0.0705], ["C", 0.1667, 1.0, 0.0705], ["C", 0.3333, 0.3333, 0.0705], ["C", 0.5, 0.6667, 0.0705], ["C", 0.5, 0.1667, 0.0705], ["C", 0.6667, 0.5, 0.0705], ["C", 0.8333, 0.8333, 0.0705], ["C", 0.6667, 1.0, 0.0705], ["C", 0.8333, 0.3333, 0.0705], ["C", 0.0, 0.6667, 0.0705], ["C", 0.0, 0.1667, 0.0705], ["Si", 0.1667, 0.5, 0.113], ["Si", 0.3333, 0.8333, 0.113], ["Si", 0.1667, 1.0, 0.113], ["Si", 0.3333, 0.3333, 0.113], ["Si", 0.5, 0.6667, 0.113], ["Si", 0.5, 0.1667, 0.113], ["Si", 0.6667, 0.5, 0.113], ["Si", 0.8333, 0.8333, 0.113], ["Si", 0.6667, 1.0, 0.113], ["Si", 0.8333, 0.3333, 0.113], ["Si", 0.0, 0.6667, 0.113], ["Si", 0.0, 0.1667, 0.113], ["C", 0.1667, 0.6667, 0.1272], ["C", 0.3333, 0.0, 0.1272], ["C", 0.1667, 0.1667, 0.1272], ["C", 0.3333, 0.5, 0.1272], ["C", 0.5, 0.8333, 0.1272], ["C", 0.5, 0.3333, 0.1272], ["C", 0.6667, 0.6667, 0.1272], ["C", 0.8333, 0.0, 0.1272], ["C", 0.6667, 0.1667, 0.1272], ["C", 0.8333, 0.5, 0.1272], ["C", 0.0, 0.8333, 0.1272], ["C", 0.0, 0.3333, 0.1272], ["Si", 0.1667, 0.6667, 0.1696], ["Si", 0.3333, 0.0, 0.1696], ["Si", 0.1667, 0.1667, 0.1696], ["Si", 0.3333, 0.5, 0.1696], ["Si", 0.5, 0.8333, 0.1696], ["Si", 0.5, 0.3333, 0.1696], ["Si", 0.6667, 0.6667, 0.1696], ["Si", 0.8333, 0.0, 0.1696], ["Si", 0.6667, 0.1667, 0.1696], ["Si", 0.8333, 0.5, 0.1696], ["Si", 0.0, 0.8333, 0.1696], ["Si", 0.0, 0.3333, 0.1696], ["C", 1.0, 0.5, 0.1836], ["C", 0.1667, 0.8333, 0.1836], ["C", 0.0, 0.0, 0.1836], ["C", 0.1667, 0.3333, 0.1836], ["C", 0.3333, 0.6667, 0.1836], ["C", 0.3333, 0.1667, 0.1836], ["C", 0.5, 0.5, 0.1836], ["C", 0.6667, 0.8333, 0.1836], ["C", 0.5, 1.0, 0.1836], ["C", 0.6667, 0.3333, 0.1836], ["C", 0.8333, 0.6667, 0.1836], ["C", 0.8333, 0.1667, 0.1836], ["Si", 1.0, 0.5, 0.2261], ["Si", 0.1667, 0.8333, 0.2261], ["Si", 0.0, 0.0, 0.2261], ["Si", 0.1667, 0.3333, 0.2261], ["Si", 0.3333, 0.6667, 0.2261], ["Si", 0.3333, 0.1667, 0.2261], ["Si", 0.5, 0.5, 0.2261], ["Si", 0.6667, 0.8333, 0.2261], ["Si", 0.5, 1.0, 0.2261], ["Si", 0.6667, 0.3333, 0.2261], ["Si", 0.8333, 0.6667, 0.2261], ["Si", 0.8333, 0.1667, 0.2261], ["C", 0.1667, 0.6667, 0.2402], ["C", 0.3333, 0.0, 0.2402], ["C", 0.1667, 0.1667, 0.2402], ["C", 0.3333, 0.5, 0.2402], ["C", 0.5, 0.8333, 0.2402], ["C", 0.5, 0.3333, 0.2402], ["C", 0.6667, 0.6667, 0.2402], ["C", 0.8333, 0.0, 0.2402], ["C", 0.6667, 0.1667, 0.2402], ["C", 0.8333, 0.5, 0.2402], ["C", 0.0, 0.8333, 0.2402], ["C", 0.0, 0.3333, 0.2402], ["H", 0.1667, 0.6667, 0.2643], ["H", 0.3333, 0.0, 0.2643], ["H", 0.1667, 0.1667, 0.2643], ["H", 0.3333, 0.5, 0.2643], ["H", 0.5, 0.8333, 0.2643], ["H", 0.5, 0.3333, 0.2643], ["H", 0.6667, 0.6667, 0.2643], ["H", 0.8333, 0.0, 0.2643], ["H", 0.6667, 0.1667, 0.2643], ["H", 0.8333, 0.5, 0.2643], ["H", 0.0, 0.8333, 0.2643], ["H", 0.0, 0.3333, 0.2643], ["O", 0.3114, 0.3148, 0.8176], ["O", 0.1776, 0.9714, 0.9042], ["Ta", 0.005, 0.8646, 0.7919], ["Ta", 0.7964, 0.3067, 0.6821], ["O", 0.1632, 0.6474, 0.6969], ["Ta", 0.3645, 0.0012, 0.8905], ["O", 0.2098, 0.358, 0.9629], ["O", 0.1234, 0.902, 0.8255], ["O", 0.7045, 0.4813, 0.7707], ["O", 0.6726, 0.0256, 0.908], ["O", 0.3109, 0.7426, 0.7526], ["O", 0.428, 0.2129, 0.7039], ["O", 0.8202, 0.216, 0.7781], ["O", 0.8061, 0.1443, 0.6532], ["Ta", 0.822, 0.0463, 0.7566], ["O", 0.0208, 0.519, 0.9633], ["O", 0.6644, 0.8311, 0.6504], ["O", 0.3068, 0.6542, 0.6521], ["O", 0.1686, 0.1793, 0.7101], ["O", 0.1135, 0.3774, 0.8488], ["O", 0.8108, 0.0309, 0.7151], ["Ta", 0.6697, 0.16, 0.9378], ["O", 0.1559, 0.8144, 0.9638], ["Ta", 0.1534, 0.6425, 0.7729], ["Ta", 0.7316, 0.7384, 0.9359], ["O", 0.4025, 0.0673, 0.7998], ["O", 0.7065, 0.5774, 0.9038], ["O", 0.9267, 0.5092, 0.7975], ["Ta", 0.2616, 0.4727, 0.82], ["O", 0.0683, 0.7674, 0.7675], ["Ta", 0.347, 0.5007, 0.9347], ["O", 0.2757, 0.133, 0.9606], ["O", 0.6577, 0.1321, 0.6972], ["O", 0.5372, 0.6744, 0.916], ["O", 0.8181, 0.6708, 0.6529], ["Ta", 0.15, 0.4741, 0.6799], ["Ta", 0.5923, 0.1011, 0.794], ["O", 0.4743, 0.8533, 0.7014], ["O", 0.681, 0.8335, 0.9648], ["O", 0.1451, 0.0675, 0.7847], ["O", 0.6227, 0.9733, 0.7673], ["O", 0.0137, 0.6405, 0.909], ["Ta", 0.1083, 0.0429, 0.9337], ["Ta", 0.754, 0.5038, 0.8167], ["O", 0.7757, 0.3972, 0.7175], ["O", 0.2219, 0.626, 0.8122], ["Ta", 0.6591, 0.9544, 0.6847], ["O", 0.6612, 0.7891, 0.8665], ["Ta", 0.303, 0.8235, 0.6812], ["O", 0.1851, 0.8375, 0.6495], ["O", 0.2398, 0.9389, 0.7021], ["O", 0.8583, 0.5037, 0.8542], ["Ta", 0.8356, 0.505, 0.8946], ["Ta", 0.2688, 0.1151, 0.8201], ["Ta", 0.8263, 0.389, 0.7632], ["O", 0.6031, 0.2182, 0.7549], ["O", 0.3612, 0.1131, 0.8575], ["O", 0.8621, 0.9117, 0.7736], ["Ta", 0.6568, 0.6394, 0.6773], ["O", 0.0201, 0.4797, 0.748], ["O", 0.8159, 0.6668, 0.9635], ["O", 0.6707, 0.2942, 0.8112], ["O", 0.388, 0.3319, 0.753], ["O", 0.4164, 0.5856, 0.8456], ["O", 0.6206, 0.5105, 0.7077], ["O", 0.8389, 0.707, 0.8125], ["O", 0.5022, 0.146, 0.9129], ["O", 0.978, 0.3305, 0.6974], ["Ta", 0.0484, 0.2062, 0.8715], ["O", 0.6677, 0.3142, 0.9625], ["O", 0.8962, 0.8825, 0.9182], ["O", 0.5213, 0.0157, 0.9636], ["O", 0.4547, 0.9127, 0.8679], ["O", 0.9859, 0.4733, 0.6521], ["O", 0.327, 0.658, 0.9633], ["O", 0.3847, 0.4235, 0.8984], ["O", 0.8185, 0.1647, 0.9633], ["O", 0.2656, 0.4649, 0.7115], ["O", 0.2091, 0.5333, 0.9153], ["O", 0.4843, 0.9648, 0.6522], ["Ta", 0.6493, 0.9583, 0.8675], ["Ta", 0.2206, 0.0869, 0.6829], ["O", 0.0237, 0.2006, 0.7549], ["O", 0.5018, 0.522, 0.6512], ["O", 0.6444, 0.0264, 0.8272], ["Ta", 0.5415, 0.5784, 0.8748], ["Ta", 0.2115, 0.3284, 0.7431], ["Ta", 0.1679, 0.672, 0.9366], ["O", 0.2397, 0.4556, 0.7764], ["O", 0.0517, 0.0144, 0.6546], ["O", 0.0983, 0.1895, 0.9122], ["O", 0.6115, 0.4946, 0.8468], ["Ta", 0.5445, 0.3348, 0.7325], ["O", 0.7936, 0.3273, 0.9091], ["O", 0.8553, 0.1117, 0.8651], ["O", 0.9864, 0.9967, 0.9674], ["O", 0.684, 0.3382, 0.6521], ["O", 0.1713, 0.3504, 0.651], ["O", 0.5041, 0.5236, 0.9632], ["O", 0.3437, 0.1785, 0.6499], ["O", 0.6672, 0.7816, 0.7022], ["O", 0.1062, 0.1081, 0.8491], ["O", 0.3089, 0.8301, 0.9157]]}, "definitions": "The barrier for holes is the channel's valence edge less the insulator's, and that for electrons is the insulator's conduction edge less the channel's. By our own rule, the glass's valence edge passes over one filled level for every 20 anions, which in oxides usually puts it 0.2 to 0.7 eV under the highest, and with nitrogen can put it further. Its conduction edge passes over up to as many empty levels that are spread over fewer than ten atoms.", "notes_on_the_results": {"known_limit": "Against 12 measured cases on GaN and SiC, ten of this method's conduction edges were within about 0.8 eV, as often high as low. MgO's was about 3 eV too low, and that of an oxide of Al and Ti 1.5 eV too high. So a change in the barrier for electrons between insulators was no better than predicting none. "}, "run_times": ["r²SCAN and HSE06 on the channel's crystal (8 atoms): 8 s on 16 vCPUs (Intel Xeon).", "melt, quench and vibrations of the glass with PET-MAD, 6 runs (98 atoms): 900 to 1,981 s each on 4 vCPUs (AMD EPYC, Intel Xeon).", "r²SCAN relaxation of the glass in the DFT code, 6 runs (98 atoms): 135 to 507 s each on 16 vCPUs (AMD EPYC, Intel Xeon).", "levels of the glass in the DFT code, once with HSE06 and twice with dielectric-dependent PBE0, 6 runs (98 atoms): 205 to 414 s each on 16 vCPUs (AMD EPYC).", "melt and quench of the insulator on the channel with PET-MAD, 10 runs (271 atoms): 639 to 1,954 s each on 16 vCPUs (AMD EPYC, Intel Xeon).", "r²SCAN relaxation of the stack in the DFT code, 10 runs (367 atoms): 179 to 504 s each on 16 vCPUs (AMD EPYC, Intel Xeon)."]}